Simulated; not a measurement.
{"formula": "NbCoRuGa", "space_group": "F-43m", "property": "plasma frequency and Fermi velocity", "method": {"name": "r²SCAN", "program": "The DFT code and BoltzTraP2 26.3.1", "known_error": "In our tests on 28 metals, its plasma frequencies missed the measured ones by 13% in the median and were mostly too high, most of all in the magnets Fe and FeSn, at 1.7 and 2.6 times the measured."}, "notes": ["BoltzTraP2 interpolated the bands from 432 irreducible k-points. The sums over the Fermi surface are at 300 K, without spin–orbit coupling, averaged over magnetic domains. The plasma frequency is Drude's, unscreened. All electrons are taken to have one mean free path λ, which isn't calculated. Correlations that make electrons heavier are left out.", "These are the figures of the magnetic order that is given, and can change much with that order.", "The remaining notes are on the crystal's structure and ground state.", "r²SCAN puts the magnetic metals Cr, Fe and Co too low in energy beside many of their compounds, so one that has been made can seem unstable, most of all where that element is among its competing phases.", "r²SCAN can give a metal moments that are too large, or that the real one lacks, and can choose the wrong order."], "structure": {"cell": {"a": 6.075}, "sites": [["Nb", "4a", 0, 0, 0], ["Co", "4c", 0.25, 0.25, 0.25], ["Ru", "4d", 0.75, 0.75, 0.75], ["Ga", "4b", 0.5, 0.5, 0.5]], "relaxed_in": "r²SCAN", "starting_structure": "a calculated one from the Alexandria database"}, "values": {"plasma_frequency_eV": 2.81, "rms_fermi_velocity_1e5_m_per_s": 3.46, "resistivity_times_mean_free_path_1e-16_ohm_m2": 22.3}, "ground_state": {"method": "r²SCAN", "program": "dft", "energy_above_hull_meV_per_atom": 67, "magnetic_order": "antiferromagnetic"}, "notes_on_the_results": {"notes": ["On their own k-mesh, these sums have 0.35 states per eV and atom at the Fermi level.", "The remaining notes are on the crystal's structure and ground state.", "The crystal's relaxation began in space group I-4m2 with 4 atoms in the primitive cell, and ended within 0.03 Å of the higher symmetry of space group F-43m."]}, "run_times": {"this_property": ["r²SCAN single point with band energies, 5 runs (8 atoms, 768 k-points, spin-polarised): from 10 s (bands at 75 k-points) to 48 s (bands at 320 k-points) on 16 vCPUs, summing to 2.4 min.", "BoltzTraP2, band interpolation and Boltzmann transport, 3 runs (8 atoms, 10 bands): from 3 s (75 irreducible k-points) to 5 s (432 irreducible k-points) on 4 vCPUs (AMD EPYC), summing to 13 s.", "Together these used 38 vCPU-minutes."]}}